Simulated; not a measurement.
{"material": "amorphous ZrO₂", "defect": "O vacancy", "method": "These results are calculated by density functional theory, in the hybrid HSE06 unless a key names another functional. The film is modelled by 6 periodic cells, with no surface, which were chosen from 12 for a low energy and a wide gap. First the learned potential PET-MAD-S 1.6 quenched them from the melt at about 70 K/ps, with springs to keep hot anions from pairing. r²SCAN then aged each by keeping whichever of over 100 local disturbances lowered it, and r²SCAN+rVV10 relaxed it to zero stress. Plain r²SCAN then relaxed its atoms once more. Each site is a random O atom of a cell. The film only relaxes about the defect, and isn't melted or annealed with it. The search can move the defect by a bond or more, and to another place at each charge. Our plane-wave PAW DFT code relaxed each charge at fixed volume and spin, first in r²SCAN (500 eV) from distorted starts and from the neighbouring charges' structures, and then in HSE06 (450 eV) from the best of those, at Γ. Spin–orbit coupling and zero-point motion are left out. Charged cells have Kumagai and Oba's correction, and vertical levels that of Gake et al., both in our own code, with the film's dielectric constants from perturbation theory in r²SCAN, at Γ in one to three of its cells. A carrier that is trapped away from the defect gets a point charge of its own, even in a neutral cell. Where such a neutral has one pair and no spin, the defect's point charge is shifted by the dipole of the ions' moves. With a distant carrier the correction is rough, and can be off by more than the error stated below.", "known_error": "In our tests, mostly on vacancies, H and main-group guests in oxides and nitrides, a site's thermodynamic level in HSE06 moved by 0.05 eV in VASP at the same structures (root mean square), by 0.2 in a cell four times as large, and by 0.2 with 60% more starts, which moved a mean of six sites by 0.1. Most hardly moved, and a few by 1 eV or more. Those starts moved HSE06's vertical levels by 0.4 eV, and formation energies in both HSE06 and r²SCAN by 0.2, apart from two sites in Si₃N₄. Where we compared them, HSE06's gaps of such cells lay from about 1.5 eV under measured ones (SiO₂ and AlN) to about 1 over (Nb₂O₅), so whether a level near an edge is in a real film's gap isn't settled.", "check_against_measurements": "In HSE06, eleven vertical levels in amorphous oxides were 0.9 eV from measured absorption, photoemission and detrapping energies (root mean square), which misses our bar of 0.6, though an absorption also has the attraction that these leave out. The error in a change was 1.2 eV, against 2.1 for predicting none. HSE06's thermodynamic levels in two silicate glasses failed against redox potentials in melts: under 80% of pairs were in order, and changes were worse than predicting none. A melt compensates each charge and these cells don't, and the errors follow the defect's charge, by about 1 eV for each unit.", "definitions": "A level is the Fermi level at which two relaxed charges are equal in energy, whatever barrier lies between them. A vertical level keeps the atoms of its first charge, and has no attraction between electron and hole. Each method's edges are its own highest filled and lowest empty levels of the same cell with nothing added. They can be tail states, and they and the film's own traps can lie on the miscoordinated atoms that a fast quench leaves. U is the level at which a charge gains an electron less that at which it loses one. It is given only at sites where every carrier is on or beside the defect, so its mean needn't be the difference of the mean levels. A carrier counts as spread if under about half of it lies in a sphere of 15 atoms' volume. So small a cell can't hold a shallow, hydrogen-like state. A state with no unpaired electron is spin-restricted. Some vertical levels' final states were also tried with two unpaired electrons, of parallel or opposed spins, and the lowest that is on or beside the defect counts. Each method has its own state of each charge, which is the lowest that it found before any correction, except that one with a spread carrier has to be 0.7 eV lower to count, and one with a carrier trapped elsewhere 0.5 eV. Charges that weren't tried can be lower, as the film itself can trap further carriers. A bond is any contact within 0.45 Å of the covalent radii's sum that no third atom bridges at over 80°. But two cations, or two anions, that have two N or O neighbours in common count as bonded only if they share a filled orbital near the gap. Formation energies have the Fermi level at the method's own valence edge, and exchange atoms with O₂ molecules. They leave out what the glass itself gained, where undoing the defect shows a gain. That as first relaxed is of the vacancy where it was made, with no search. An atom's spin or share is that in its Voronoi cell. Where a state lists contacts between the film's cations, two that have an N or O neighbour in common appear only if they share a filled orbital near the gap. A real bond can be missing from that list.", "charges_tried": ["+2", "+1", "0", "−1", "−2"], "site": "9 of 12", "place_angstrom": [3.5, 4.63, 7.32], "bonds_of_the_O_that_was_there_in_r2scan": "Zr at 2.04, Zr at 2.11, Zr at 2.17 Å", "the_host_cells_atoms_by_number_of_bonds_in_r2scan": {"O": {"2": 2, "3": 44, "4": 26}, "Zr": {"5": 1, "6": 14, "7": 17, "8": 4}}, "structure_before_relaxing_made_from_the_r2scan_host": {"lattice_angstrom": [[10.934, -0.122, 0.162], [-0.114, 11.28, 0.072], [0.161, 0.07, 10.862]], "positions_angstrom": {"O1": [3.13, 9.31, 3.2], "O2": [2.6, 5.38, 9.8], "O3": [5.47, 4.79, 5.38], "O4": [10.8, 6.61, 10.31], "O5": [4.55, 7.03, 3.26], "O6": [2.62, 10.76, 8.12], "O7": [4.6, 0.75, 9.43], "O8": [3.43, 4.46, 2.07], "O9": [6.38, 7.21, 7.99], "O10": [10.29, 1.44, 11.53], "O11": [7.09, 6.42, 3.68], "O12": [6.81, 1.28, 4.74], "O13": [9.45, -0.11, 6.65], "O14": [0.7, 9.49, 3.93], "O15": [7.52, 9.7, 7.96], "O16": [8.4, 7.69, 9.93], "O17": [2.09, 2.19, 8.44], "O18": [2.09, 0.56, 2.9], "O19": [9.95, 2.79, 7.47], "O20": [8.09, 10.7, 4.19], "O21": [4.83, 9.09, 8.9], "O22": [7.8, 10.85, 10.19], "O23": [1.36, 7.56, 6.01], "O24": [4.35, 2.72, 0.36], "O25": [9.49, 7.07, 3.08], "O26": [10.01, 9.75, 10.71], "O27": [7.24, 2.45, 10.12], "O28": [2.85, 8.97, 0.73], "O29": [9.56, 6.37, 6.43], "O30": [8.59, 5.69, 1.14], "O31": [11.3, 3.45, 9.98], "O32": [6.01, 9.33, 2.89], "O33": [0.92, 5.54, 1.14], "O34": [10.4, 11.09, 2.65], "O35": [4.42, 11.37, 4.52], "O36": [10.81, 5.21, 4.39], "O37": [1.76, 3.09, 3.58], "O38": [4.76, 0.81, 1.92], "O39": [8.69, 3.93, 5.16], "O40": [4.44, 7.04, 6.27], "O41": [0.84, 10.7, 6.16], "O42": [-0.87, 3.77, 2.12], "O43": [10.79, 1.36, 4.8], "O44": [3.03, 5.32, 4.55], "O45": [4.48, 3.01, 3.83], "O46": [6.97, 3.86, 3.37], "O47": [7.43, 1.69, 7.17], "O48": [7.08, 4.29, 7.31], "O49": [3.61, 6.7, 0.73], "O50": [1.58, 7.08, 3.39], "O51": [0.49, 8.33, 1.2], "O52": [8.52, -2.15, 1.88], "O53": [2.6, 1.38, 5.91], "O54": [9.32, 8.7, 5.12], "O55": [7.27, 0.68, 1.59], "O56": [3.28, 9.25, 5.98], "O57": [-0.09, 0.63, 8.6], "O58": [2.0, -0.06, 10.96], "O59": [5.85, 5.12, 1.22], "O60": [8.75, 4.98, 9.45], "O61": [4.89, 2.57, 6.55], "O62": [2.16, 8.43, 9.18], "O63": [5.61, 5.13, 9.49], "O64": [1.75, 2.48, 11.95], "O65": [5.15, 10.12, 0.27], "O66": [11.18, 5.35, 8.0], "O67": [6.61, 9.12, 5.47], "O68": [5.36, 10.92, 7.0], "O69": [6.27, 7.72, 11.27], "O70": [10.48, 8.63, 8.12], "O71": [1.26, 3.57, 6.27], "Zr72": [6.75, 3.14, 5.47], "Zr73": [9.7, 6.71, 8.46], "Zr74": [10.09, 10.6, 4.74], "Zr75": [8.11, 3.04, 8.47], "Zr76": [9.52, 7.8, 0.93], "Zr77": [0.22, 1.96, 2.57], "Zr78": [1.01, 1.56, 10.16], "Zr79": [1.61, 5.07, 3.0], "Zr80": [6.15, 0.06, 3.25], "Zr81": [8.96, -0.27, 1.03], "Zr82": [0.53, 1.47, 6.7], "Zr83": [10.26, 4.59, 0.39], "Zr84": [1.49, 9.95, 1.99], "Zr85": [1.77, 4.26, 8.33], "Zr86": [3.31, 3.48, 5.48], "Zr87": [4.24, 4.82, 10.97], "Zr88": [5.41, 5.53, 7.36], "Zr89": [6.99, 5.89, -0.26], "Zr90": [7.69, 8.39, 3.82], "Zr91": [8.64, 5.02, 3.35], "Zr92": [4.13, 0.97, 7.46], "Zr93": [3.44, 10.21, 9.93], "Zr94": [5.26, 5.06, 3.3], "Zr95": [5.36, 8.72, 6.94], "Zr96": [4.59, 8.38, 1.72], "Zr97": [3.38, 2.28, 2.22], "Zr98": [1.96, 7.23, 10.82], "Zr99": [10.34, 4.45, 6.24], "Zr100": [7.32, 11.15, 6.26], "Zr101": [2.62, 10.86, 4.73], "Zr102": [10.79, 7.36, 4.73], "Zr103": [9.37, 10.25, 8.75], "Zr104": [3.12, 7.51, 4.69], "Zr105": [1.57, 9.12, 7.35], "Zr106": [6.62, 9.15, 9.83], "Zr107": [5.93, 1.19, 10.98]}}, "gap_in_hse06_ev": 5.15, "gap_in_r2scan_ev": 3.99, "levels": [{"charges": "+2/+1", "above_valence_edge_in_hse06_ev": 4.19, "below_conduction_edge_in_hse06_ev": 0.96, "above_valence_edge_in_r2scan_ev": 3.39, "notes_on_hse06": ["Here a carrier lies mainly on the film's atoms beyond the defect's first neighbours at charge +1, in a trap that the film has anyway or that the defect made, or the defect has moved."]}, {"charges": "+1/0", "above_valence_edge_in_hse06_ev": 4.91, "below_conduction_edge_in_hse06_ev": 0.24, "notes_on_hse06": ["Here a carrier lies mainly on the film's atoms beyond the defect's first neighbours at charge +1, in a trap that the film has anyway or that the defect made, or the defect has moved."]}, {"charges": "0/−1", "above_valence_edge_in_hse06_ev": 4.3, "below_conduction_edge_in_hse06_ev": 0.84, "notes_on_hse06": ["Here a carrier lies mainly on the film's atoms beyond the defect's first neighbours at charge −1, in a trap that the film has anyway or that the defect made, or the defect has moved."]}, {"charges": "−1/−2", "above_valence_edge_in_hse06_ev": 4.98, "below_conduction_edge_in_hse06_ev": 0.16, "above_valence_edge_in_r2scan_ev": 4.03, "notes_on_hse06": ["Here a carrier lies mainly on the film's atoms beyond the defect's first neighbours at charge −1 and −2, in a trap that the film has anyway or that the defect made, or the defect has moved."]}, {"charges": "+1/−1", "above_valence_edge_in_hse06_ev": 4.61, "below_conduction_edge_in_hse06_ev": 0.54, "above_valence_edge_in_r2scan_ev": 3.8, "notes_on_hse06": ["Here a carrier lies mainly on the film's atoms beyond the defect's first neighbours at charge +1 and −1, in a trap that the film has anyway or that the defect made, or the defect has moved."]}], "vertical_levels": [{"from_charge": "0", "to_charge": "+1", "above_valence_edge_in_hse06_ev": 3.32, "below_conduction_edge_in_hse06_ev": 1.83}], "neutral_formation_energy_as_first_relaxed_in_hse06_ev": 6.52, "neutral_formation_energy_as_first_relaxed_in_r2scan_ev": 6.68, "gained_by_the_glass_itself_in_r2scan_ev": 0.06, "states_in_hse06": [{"charge": "+2", "unpaired_electrons": 0, "lowest_of_the_charges_tried_at_fermi_levels": "below 4.19 eV", "formation_energy_in_hse06_ev": -3.48, "formation_energy_in_r2scan_ev": -1.48, "correction_included_in_hse06_ev": 0.14, "O_atoms_that_moved_over_1.2_angstrom_and_may_have_moved_the_defect": 4, "unpaired_electrons_tried_in_either_method": [0], "starts": {"HSE06": 1, "r²SCAN": 16}, "largest_force_ev_per_angstrom": 0.012, "relaxed_positions_of_atoms_that_moved_over_0.15_angstrom": {"O1": [3.06, 9.48, 3.04], "O4": [10.6, 6.67, 10.32], "O5": [4.48, 6.99, 3.43], "O6": [3.16, 10.47, 7.9], "O7": [4.68, 0.55, 9.62], "O9": [4.62, 7.14, 6.52], "O10": [10.07, 0.59, 10.32], "O13": [9.63, -0.03, 6.61], "O14": [0.46, 9.44, 3.61], "O15": [7.8, 10.02, 8.16], "O16": [7.83, 7.17, 8.94], "O17": [2.37, 2.19, 8.58], "O21": [5.18, 8.87, 8.75], "O22": [7.21, 11.02, 10.53], "O26": [9.11, 9.34, 10.5], "O27": [7.18, 2.66, 10.09], "O28": [2.68, 8.91, 0.71], "O30": [8.65, 5.55, 1.21], "O31": [11.31, 3.28, 10.0], "O34": [10.34, 11.35, 2.36], "O35": [4.58, 11.09, 4.71], "O40": [3.48, 4.59, 7.34], "O41": [0.93, 10.64, 5.82], "O42": [-0.9, 3.65, 2.0], "O44": [2.9, 5.23, 4.71], "O47": [7.57, 1.8, 7.12], "O51": [0.27, 8.53, 0.98], "O52": [8.68, -2.03, 2.15], "O55": [7.38, 0.88, 1.75], "O56": [3.17, 9.15, 5.79], "O57": [0.69, 0.15, 8.19], "O58": [2.11, -0.14, 10.78], "O60": [8.9, 4.82, 9.57], "O63": [5.53, 5.45, 9.43], "O64": [1.64, 2.3, 11.86], "O65": [5.09, 9.39, 0.28], "O67": [6.61, 9.13, 5.73], "O68": [5.55, 11.18, 7.18], "O69": [7.33, 7.63, 11.35], "Zr74": [10.05, 10.58, 4.57], "Zr76": [9.28, 7.68, 1.13], "Zr78": [1.1, 1.41, 10.02], "Zr81": [8.76, -0.34, 0.97], "Zr82": [0.56, 1.4, 6.51], "Zr84": [1.38, 10.04, 1.84], "Zr88": [5.27, 5.43, 7.34], "Zr89": [7.12, 5.73, -0.34], "Zr90": [7.58, 8.42, 3.98], "Zr92": [4.13, 1.09, 7.69], "Zr93": [3.65, 9.93, 9.91], "Zr95": [4.97, 9.26, 6.8], "Zr96": [4.36, 8.41, 1.93], "Zr98": [1.81, 7.31, 10.8], "Zr100": [7.45, 11.2, 6.37], "Zr103": [9.65, 10.43, 8.77], "Zr104": [3.1, 7.23, 4.95], "Zr105": [1.52, 9.26, 7.31], "Zr106": [6.92, 9.09, 9.87], "Zr107": [6.05, 1.31, 11.02]}}, {"charge": "+1", "unpaired_electrons": 1, "carriers": "some trapped elsewhere in the film", "lowest_of_the_charges_tried_at_fermi_levels": "above 4.19 eV and below 4.61 eV", "formation_energy_in_hse06_ev": 0.71, "formation_energy_in_r2scan_ev": 1.92, "correction_included_in_hse06_ev": 0.06, "O_atoms_that_moved_over_1.2_angstrom_and_may_have_moved_the_defect": 4, "atoms_with_most_spin": [{"atom": "Zr99", "spin": 0.35, "from_where_the_vacancy_was_made_angstrom": 4.2, "bonds": "O at 2.06, O at 2.12, O at 2.12, O at 2.16, O at 2.17, O at 2.20 Å"}, {"atom": "Zr75", "spin": 0.18, "from_where_the_vacancy_was_made_angstrom": 5.1, "bonds": "O at 1.99, O at 2.03, O at 2.03, O at 2.11, O at 2.18 Å"}, {"atom": "Zr73", "spin": 0.12, "from_where_the_vacancy_was_made_angstrom": 5.3, "bonds": "O at 2.03, O at 2.05, O at 2.11, O at 2.17, O at 2.20, O at 2.32 Å"}], "other_minima": [{"uncorrected_energy_over_this_in_hse06_ev": 0.62, "unpaired_electrons": 1}, {"uncorrected_energy_over_this_in_hse06_ev": 0.65, "unpaired_electrons": 1, "carriers": "on or beside the defect"}, {"uncorrected_energy_over_this_in_hse06_ev": 0.82, "unpaired_electrons": 1, "carriers": "on or beside the defect"}], "unpaired_electrons_tried_in_either_method": [1], "starts": {"HSE06": 5, "r²SCAN": 30}, "largest_force_ev_per_angstrom": 0.014, "relaxed_positions_of_atoms_that_moved_over_0.15_angstrom": {"O1": [3.06, 9.47, 3.04], "O4": [10.61, 6.67, 10.34], "O5": [4.48, 6.99, 3.43], "O6": [3.17, 10.46, 7.9], "O7": [4.71, 0.56, 9.62], "O9": [4.62, 7.14, 6.51], "O10": [10.09, 0.55, 10.3], "O13": [9.64, -0.06, 6.6], "O14": [0.48, 9.45, 3.6], "O15": [7.79, 10.02, 8.15], "O16": [7.79, 7.15, 8.94], "O17": [2.37, 2.15, 8.58], "O19": [10.15, 2.61, 7.53], "O21": [5.2, 8.87, 8.74], "O22": [7.2, 11.02, 10.54], "O26": [9.1, 9.33, 10.48], "O27": [7.23, 2.71, 10.05], "O28": [2.68, 8.92, 0.71], "O29": [9.72, 6.4, 6.32], "O30": [8.65, 5.54, 1.24], "O31": [11.32, 3.28, 10.02], "O34": [10.36, 11.36, 2.34], "O35": [4.59, 11.11, 4.66], "O40": [3.49, 4.57, 7.36], "O41": [0.95, 10.62, 5.81], "O42": [-0.87, 3.64, 2.0], "O44": [2.88, 5.23, 4.72], "O47": [7.61, 1.83, 7.09], "O51": [0.27, 8.54, 0.97], "O52": [8.68, -2.02, 2.14], "O55": [7.42, 0.91, 1.73], "O56": [3.2, 9.16, 5.78], "O57": [0.72, 0.09, 8.19], "O58": [2.14, -0.14, 10.77], "O60": [8.92, 4.85, 9.62], "O63": [5.52, 5.46, 9.44], "O64": [1.66, 2.29, 11.86], "O65": [5.1, 9.36, 0.27], "O67": [6.62, 9.13, 5.71], "O68": [5.56, 11.19, 7.15], "O69": [7.34, 7.62, 11.36], "Zr74": [10.06, 10.58, 4.57], "Zr75": [8.3, 3.16, 8.39], "Zr76": [9.29, 7.68, 1.13], "Zr78": [1.1, 1.39, 10.01], "Zr81": [8.77, -0.34, 0.95], "Zr82": [0.59, 1.38, 6.51], "Zr84": [1.39, 10.05, 1.84], "Zr87": [4.2, 4.97, 10.97], "Zr88": [5.26, 5.44, 7.35], "Zr89": [7.11, 5.71, -0.32], "Zr90": [7.59, 8.43, 3.97], "Zr92": [4.14, 1.08, 7.69], "Zr93": [3.66, 9.94, 9.91], "Zr95": [4.99, 9.26, 6.79], "Zr96": [4.37, 8.41, 1.92], "Zr98": [1.8, 7.31, 10.8], "Zr100": [7.46, 11.23, 6.35], "Zr101": [2.71, 10.88, 4.6], "Zr103": [9.67, 10.37, 8.74], "Zr104": [3.11, 7.24, 4.95], "Zr105": [1.51, 9.26, 7.32], "Zr106": [6.93, 9.07, 9.87], "Zr107": [6.11, 1.37, 10.98]}}, {"charge": "0", "unpaired_electrons": 0, "carriers": "on or beside the defect", "formation_energy_in_hse06_ev": 5.62, "O_atoms_that_moved_over_1.2_angstrom_and_may_have_moved_the_defect": 2, "other_minima": [{"uncorrected_energy_over_this_in_hse06_ev": -0.35, "unpaired_electrons": 2, "carriers": "some trapped elsewhere in the film"}, {"uncorrected_energy_over_this_in_hse06_ev": 0.89, "unpaired_electrons": 0}], "unpaired_electrons_tried_in_either_method": [0, 2], "starts": {"HSE06": 3, "r²SCAN": 47}, "largest_force_ev_per_angstrom": 0.034, "relaxed_positions_of_atoms_that_moved_over_0.15_angstrom": {"O9": [4.52, 7.06, 6.32], "O40": [3.47, 4.63, 7.31]}}, {"charge": "−1", "unpaired_electrons": 1, "carriers": "some trapped elsewhere in the film", "lowest_of_the_charges_tried_at_fermi_levels": "above 4.61 eV and below 4.98 eV", "formation_energy_in_hse06_ev": 9.92, "formation_energy_in_r2scan_ev": 9.53, "correction_included_in_hse06_ev": 0.22, "O_atoms_that_moved_over_1.2_angstrom_and_may_have_moved_the_defect": 4, "atoms_with_most_spin": [{"atom": "Zr76", "spin": 0.36, "from_where_the_vacancy_was_made_angstrom": 7.5, "bonds": "O at 2.12, O at 2.12, O at 2.19, O at 2.19, O at 2.23, O at 2.25, O at 2.32 Å"}, {"atom": "Zr89", "spin": 0.24, "from_where_the_vacancy_was_made_angstrom": 5.2, "bonds": "O at 2.04, O at 2.08, O at 2.12, O at 2.17, O at 2.18, O at 2.19 Å"}], "trapped_pairs": [{"what": "a pair of electrons", "mainly_on": [{"atom": "Zr99", "share": 0.26, "from_where_the_vacancy_was_made_angstrom": 4.2, "bonds": "O at 2.08, O at 2.10, O at 2.12, O at 2.20, O at 2.20, O at 2.21 Å"}, {"atom": "Zr73", "share": 0.2, "from_where_the_vacancy_was_made_angstrom": 5.3, "bonds": "O at 2.09, O at 2.09, O at 2.13, O at 2.22, O at 2.23, O at 2.38 Å"}, {"atom": "Zr75", "share": 0.17, "from_where_the_vacancy_was_made_angstrom": 5.1, "bonds": "O at 2.03, O at 2.03, O at 2.09, O at 2.10, O at 2.16 Å"}]}], "other_minima": [{"uncorrected_energy_over_this_in_hse06_ev": 0.4, "unpaired_electrons": 1}, {"uncorrected_energy_over_this_in_hse06_ev": 0.53, "unpaired_electrons": 1}], "unpaired_electrons_tried_in_either_method": [1], "starts": {"HSE06": 4, "r²SCAN": 47}, "largest_force_ev_per_angstrom": 0.021, "relaxed_positions_of_atoms_that_moved_over_0.15_angstrom": {"O1": [3.06, 9.42, 3.04], "O3": [5.34, 4.72, 5.38], "O6": [3.15, 10.47, 7.89], "O7": [4.71, 0.57, 9.58], "O9": [4.6, 7.15, 6.47], "O10": [10.11, 0.52, 10.3], "O13": [9.64, -0.05, 6.58], "O14": [0.49, 9.45, 3.6], "O15": [7.78, 10.03, 8.12], "O16": [7.68, 7.17, 8.91], "O17": [2.38, 2.13, 8.57], "O19": [10.17, 2.62, 7.52], "O21": [5.17, 8.86, 8.73], "O22": [7.21, 11.02, 10.51], "O24": [4.32, 2.85, 0.29], "O26": [9.07, 9.29, 10.44], "O27": [7.24, 2.71, 10.02], "O28": [2.69, 8.92, 0.7], "O29": [9.77, 6.45, 6.31], "O30": [8.65, 5.49, 1.31], "O31": [11.33, 3.28, 10.02], "O34": [10.37, 11.34, 2.32], "O35": [4.56, 11.18, 4.59], "O40": [3.52, 4.56, 7.37], "O41": [0.94, 10.62, 5.81], "O42": [-0.82, 3.61, 2.02], "O44": [2.89, 5.26, 4.7], "O47": [7.62, 1.85, 7.07], "O48": [6.95, 4.36, 7.36], "O51": [0.27, 8.53, 0.94], "O52": [8.68, -2.01, 2.11], "O55": [7.44, 0.92, 1.71], "O56": [3.23, 9.19, 5.75], "O57": [0.7, 0.13, 8.18], "O58": [2.13, -0.15, 10.75], "O60": [8.92, 4.83, 9.7], "O63": [5.51, 5.5, 9.45], "O64": [1.68, 2.29, 11.84], "O65": [5.07, 9.43, 0.25], "O66": [11.34, 5.33, 8.0], "O67": [6.62, 9.14, 5.67], "O68": [5.54, 11.18, 7.11], "O69": [7.19, 7.7, 11.45], "O71": [1.37, 3.45, 6.3], "Zr73": [9.59, 6.49, 8.4], "Zr74": [10.06, 10.58, 4.56], "Zr75": [8.35, 3.25, 8.34], "Zr76": [9.24, 7.63, 1.04], "Zr78": [1.09, 1.38, 10.0], "Zr81": [8.77, -0.37, 0.93], "Zr82": [0.59, 1.39, 6.5], "Zr84": [1.37, 10.01, 1.82], "Zr87": [4.23, 4.97, 10.96], "Zr88": [5.27, 5.47, 7.37], "Zr89": [7.15, 5.77, -0.25], "Zr92": [4.12, 1.08, 7.66], "Zr93": [3.64, 9.95, 9.89], "Zr95": [5.01, 9.24, 6.78], "Zr96": [4.4, 8.41, 1.88], "Zr97": [3.39, 2.31, 2.06], "Zr98": [1.8, 7.29, 10.78], "Zr100": [7.46, 11.26, 6.34], "Zr101": [2.7, 10.87, 4.57], "Zr103": [9.66, 10.35, 8.71], "Zr104": [3.11, 7.29, 4.88], "Zr106": [6.91, 9.04, 9.85], "Zr107": [6.14, 1.38, 10.93]}}, {"charge": "−2", "unpaired_electrons": 0, "carriers": "some trapped elsewhere in the film", "lowest_of_the_charges_tried_at_fermi_levels": "above 4.98 eV", "formation_energy_in_hse06_ev": 14.91, "formation_energy_in_r2scan_ev": 13.55, "correction_included_in_hse06_ev": 0.4, "O_atoms_that_moved_over_1.2_angstrom_and_may_have_moved_the_defect": 2, "trapped_pairs": [{"what": "a pair of electrons", "mainly_on": [{"atom": "Zr99", "share": 0.25, "from_where_the_vacancy_was_made_angstrom": 4.2, "bonds": "O at 2.08, O at 2.10, O at 2.13, O at 2.15, O at 2.17, O at 2.20 Å"}, {"atom": "Zr73", "share": 0.24, "from_where_the_vacancy_was_made_angstrom": 5.3, "bonds": "O at 2.04, O at 2.09, O at 2.22, O at 2.25, O at 2.33, O at 2.34 Å"}, {"atom": "Zr75", "share": 0.13, "from_where_the_vacancy_was_made_angstrom": 5.1, "bonds": "O at 2.00, O at 2.06, O at 2.06, O at 2.08, O at 2.20 Å"}]}], "unpaired_electrons_tried_in_either_method": [0], "starts": {"HSE06": 1, "r²SCAN": 41}, "largest_force_ev_per_angstrom": 0.041, "relaxed_positions_of_atoms_that_moved_over_0.15_angstrom": {"O9": [4.54, 7.08, 6.3], "O29": [9.76, 6.5, 6.34], "O40": [3.49, 4.64, 7.34], "O47": [7.51, 1.8, 7.05], "O60": [8.75, 4.89, 9.71], "Zr73": [9.62, 6.48, 8.43], "Zr75": [8.25, 3.21, 8.37]}}]}